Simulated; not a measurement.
{"material": "amorphous SiO₂/largely crystalline HfO₂ with an oxide layer of 50% Rb and 50% Ta", "family": "dipole layers between amorphous silica and largely crystalline hafnia", "design": {"dopant": "Rb", "codopant": "Ta", "share": 50}, "added_cations_1e14_per_cm2": {"Rb": 3.63, "Ta": 3.63}, "method": "Learned potentials made this structure. NEP89 quenched the two films, and PET-MAD relaxed them, and then, with every mass set to 25 u, melted the middle of the stack at 5000 K, held it at 3200 K for 4.5 ps, cooled it to 1400 K in 9 ps and then to 100 K, and relaxed it. r²SCAN at 500 eV (PAW, Γ point, dipole correction) then relaxed it for up to 12 steps, towards 0.12 eV/Å. Atoms tagged 0 stayed where the potentials put them, and those tagged 2 moved as one body. The undoped stacks' and crystalline oxides' values were calculated beforehand in the DFT code, with the same PAW files. A threshold shift is the vacuum step of a blank, which is the same stack with a layer of HfO₂, less this stack's.", "check_against_measurements": "This method missed its check: for six elements, differences between mean shifts were 0.32 V off, where 0.25 was allowed and predicting no change gives 0.44. That supports a large change's direction, and not its size. The other quantities are unchecked. No measured shift was compared for Rb.", "limits": "There is no silicon channel, gate metal or fixed charge, and the layer was put at the interface by hand. The potentials have no explicit long-range electrostatics. PET-MAD's energies favour large dipoles more than r²SCAN's do, so it probably exaggerates differences between layers. The slab's free faces can set its gap. The melt's height is fixed by an assumed volume for each oxide, which the added thickness mostly repeats.", "note": "This is one small glass. Its step scatters from glass to glass by 0.6 to 1.2 V, depending on the layer, so only the mean of many is a prediction. A state's shares are as the DFT code divides it among the atoms, and another division would give other shares.", "zero_of_the_shifts": "The blank only adds HfO₂ to HfO₂, which should shift nothing, yet its vacuum step lies 0.26 ± 0.05 V from that of the stack with no layer, for an unknown cause. So the zero of these shifts is unsure by about that much, and those from the blank were mostly more negative than the measured ones.", "threshold_shift_of_all_cells_V": {"mean": -1.18, "standard_error": 0.084, "cells": 128, "mean_from_the_stack_with_no_layer": -0.916}, "r2SCAN": {"vacuum_step_hafnia_less_silica_eV": 1.253, "slab_gap_eV": 2.47, "highest_filled_state_shares": {"O": 0.95, "Si": 0.0, "Hf": 0.04, "Rb": 0.0, "Ta": 0.0}, "lowest_empty_state_shares": {"O": 0.69, "Si": 0.3, "Hf": 0.0, "Rb": 0.01, "Ta": 0.0}, "threshold_shift_V": -2.26, "largest_force_left_eV_per_angstrom": 1.598, "dopants": {"Rb": {"effective_coordination_number": 6.36, "oxygen_bond_angstrom": 2.949, "share_of_its_oxygens_on_Si": 0.33, "share_of_its_oxygens_on_Hf": 0.52}, "Ta": {"effective_coordination_number": 4.64, "oxygen_bond_angstrom": 1.931, "share_of_its_oxygens_on_Si": 0.0, "share_of_its_oxygens_on_Hf": 0.78}}, "Si_O_Si_bridges": 48, "oxygens_on_one_Si": 0, "O_O_bonds": 0}, "structure_from_the_learned_potentials": {"cell_angstrom": [10.5, 10.5, 30.0], "elements": "O Si O Si O O O O O O Si O Si O O O O Si O Si O O O Si O O Si O O O O Si Si Si O O Si O Si O O O O O O O Si Si Si O Si O Si Si O Si O O O O Si O Si Si O O O O O O Si O O Hf O O Hf Hf Hf Hf O Hf O O Hf O Hf Hf Hf Hf O Hf O O O Hf O O Hf Hf O O O O O O O O O O O Hf Hf O O O O O Hf O Hf Hf O Hf Hf O O O Hf O O O O O O O Hf O O O O O O O Rb O O O O Rb Rb Ta Rb O Ta O O Ta O O Ta O O O", "tags": "01110011101001001010010001100110000011100011000111010000011110111111101121121222211212222111122112211222212212121121222121121112222112111112121111111111111111111111", "positions_angstrom": [[3.092, 1.121, 7.781], [0.378, 8.497, 11.575], [5.301, 6.014, 10.029], [5.859, 9.266, 11.042], [2.183, 6.984, 5.99], [3.866, 6.94, 8.031], [1.812, 2.175, 9.838], [10.234, 8.113, 10.148], [2.877, 0.695, 11.776], [9.058, 6.115, 8.699], [2.837, 9.812, 10.893], [5.565, 9.463, 7.623], [1.804, 0.98, 8.747], [0.093, 5.606, 10.643], [3.583, 2.873, 5.967], [0.832, 9.074, 6.629], [7.047, 1.714, 10.313], [8.568, 6.41, 7.189], [1.955, 10.09, 9.575], [7.041, 9.083, 8.185], [3.903, 4.361, 8.264], [10.368, 7.342, 12.623], [1.005, 6.893, 8.302], [4.42, 4.039, 6.75], [9.868, 6.897, 6.3], [5.848, 7.874, 11.902], [7.102, 1.448, 11.92], [9.535, 0.22, 5.621], [8.294, 2.97, 8.25], [0.656, 1.976, 12.211], [4.344, 9.425, 10.52], [8.001, 0.454, 6.153], [0.483, 0.132, 6.355], [3.167, 1.306, 6.176], [6.786, 10.088, 5.415], [8.024, 4.979, 6.566], [2.858, 5.018, 11.808], [9.27, 4.832, 12.857], [7.874, 4.272, 12.117], [7.524, 7.674, 7.431], [7.779, 2.079, 5.975], [0.487, 0.898, 7.802], [6.916, 9.079, 9.817], [6.876, 5.526, 12.113], [7.997, 10.326, 7.682], [5.934, 3.531, 6.957], [3.774, 6.914, 6.386], [8.371, 2.504, 9.76], [2.097, 2.096, 11.432], [2.024, 8.605, 11.655], [7.532, 3.424, 6.898], [4.214, 5.704, 12.394], [3.947, 5.738, 9.137], [5.308, 9.598, 6.026], [4.627, 8.132, 5.675], [0.841, 7.464, 6.778], [4.285, 0.281, 5.608], [8.44, 3.844, 10.667], [6.229, 0.05, 12.044], [10.383, 9.978, 11.928], [9.946, 1.011, 11.691], [4.343, 5.45, 5.922], [10.376, 6.653, 9.434], [5.536, 6.281, 11.628], [9.6, 1.498, 10.171], [1.532, 5.336, 12.711], [2.962, 3.385, 11.847], [2.774, 5.575, 10.269], [8.569, 1.082, 12.526], [1.712, 0.873, 5.544], [0.017, 5.731, 12.261], [6.969, 2.954, 12.634], [3.745, 3.096, 22.578], [6.854, 8.506, 19.114], [2.657, 4.842, 20.897], [8.945, 8.342, 24.532], [1.861, 8.326, 18.638], [10.242, 3.091, 24.161], [2.331, 8.343, 23.06], [4.994, 3.091, 24.162], [6.466, 10.091, 22.77], [6.935, 1.411, 19.263], [3.116, 8.389, 16.98], [8.994, 6.59, 22.575], [9.658, 9.992, 20.64], [8.945, 1.344, 24.532], [10.242, 6.59, 24.16], [10.243, 10.09, 24.161], [7.579, 1.341, 23.057], [1.404, 4.871, 19.177], [2.65, 8.393, 20.683], [4.088, 3.062, 20.412], [5.556, 2.986, 18.917], [8.994, 10.09, 22.575], [3.696, 8.344, 24.536], [6.752, 4.71, 19.154], [6.59, 4.675, 17.048], [3.696, 4.848, 24.536], [2.33, 4.844, 23.061], [4.092, 6.605, 20.414], [5.934, 6.603, 18.629], [0.886, 4.841, 24.583], [3.696, 1.344, 24.535], [8.945, 4.843, 24.533], [1.217, 6.593, 22.772], [2.758, 3.112, 18.859], [8.996, 3.092, 22.574], [6.139, 8.34, 24.581], [10.475, 1.368, 20.591], [6.467, 3.091, 22.772], [0.276, 3.158, 18.894], [4.993, 10.09, 24.162], [1.36, 1.439, 19.039], [5.221, 1.311, 20.713], [6.138, 1.341, 24.583], [0.46, 8.275, 16.94], [1.216, 3.092, 22.773], [1.217, 10.093, 22.772], [7.58, 4.841, 23.057], [7.862, 1.723, 21.003], [2.329, 1.343, 23.061], [9.375, 6.608, 20.56], [10.34, 8.268, 21.155], [7.579, 8.342, 23.057], [4.086, 10.177, 20.465], [2.903, 6.426, 18.829], [4.327, 0.331, 15.86], [3.745, 10.092, 22.577], [4.993, 6.59, 24.161], [6.466, 6.591, 22.77], [3.745, 6.594, 22.577], [7.914, 4.831, 20.926], [7.723, 7.829, 20.809], [0.887, 8.342, 24.585], [8.55, 6.001, 18.672], [2.645, 1.298, 20.842], [9.355, 3.157, 20.476], [5.176, 4.882, 20.524], [0.018, 4.877, 20.694], [0.887, 1.341, 24.585], [5.152, 8.391, 20.4], [6.138, 4.84, 24.583], [5.596, 10.266, 18.707], [0.457, 9.87, 19.052], [9.218, 3.183, 16.335], [8.658, 8.512, 17.964], [0.465, 5.323, 17.152], [5.622, 6.386, 15.046], [0.412, 6.882, 19.116], [7.566, 8.723, 14.144], [1.74, 9.684, 14.791], [6.548, 6.478, 16.536], [4.255, 3.225, 16.467], [7.859, 10.112, 19.845], [4.485, 9.634, 17.167], [8.092, 3.127, 18.906], [9.487, 10.047, 15.377], [9.633, 10.168, 17.154], [3.06, 10.276, 18.653], [8.406, 6.615, 15.965], [9.801, 6.771, 17.336], [0.599, 0.979, 17.174], [8.184, 0.791, 17.593], [6.04, 8.477, 16.903]]}, "structure_after_r2SCAN": {"cell_angstrom": [10.5, 10.5, 30.0], "elements": "O Si O Si O O O O O O Si O Si O O O O Si O Si O O O Si O O Si O O O O Si Si Si O O Si O Si O O O O O O O Si Si Si O Si O Si Si O Si O O O O Si O Si Si O O O O O O Si O O Hf O O Hf Hf Hf Hf O Hf O O Hf O Hf Hf Hf Hf O Hf O O O Hf O O Hf Hf O O O O O O O O O O O Hf Hf O O O O O Hf O Hf Hf O Hf Hf O O O Hf O O O O O O O Hf O O O O O O O Rb O O O O Rb Rb Ta Rb O Ta O O Ta O O Ta O O O", "tags": "01110011101001001010010001100110000011100011000111010000011110111111101121121222211212222111122112211222212212121121222121121112222112111112121111111111111111111111", "positions_angstrom": [[3.092, 1.121, 7.781], [0.439, 8.49, 11.569], [5.314, 6.032, 9.984], [5.893, 9.259, 11.05], [2.183, 6.984, 5.99], [3.866, 6.94, 8.031], [1.835, 2.173, 9.834], [10.266, 8.1, 10.146], [2.929, 0.691, 11.737], [9.058, 6.115, 8.699], [2.872, 9.811, 10.862], [5.565, 9.463, 7.623], [1.804, 0.98, 8.747], [0.154, 5.575, 10.626], [3.583, 2.873, 5.967], [0.832, 9.074, 6.629], [7.079, 1.68, 10.311], [8.568, 6.41, 7.189], [1.979, 10.083, 9.547], [7.041, 9.083, 8.185], [3.903, 4.361, 8.264], [10.422, 7.31, 12.578], [1.005, 6.893, 8.302], [4.42, 4.039, 6.75], [9.868, 6.897, 6.3], [5.839, 7.866, 11.911], [7.13, 1.43, 11.924], [9.535, 0.22, 5.621], [8.294, 2.97, 8.25], [0.698, 1.973, 12.203], [4.383, 9.424, 10.506], [8.001, 0.454, 6.153], [0.483, 0.132, 6.355], [3.167, 1.306, 6.176], [6.786, 10.088, 5.415], [8.024, 4.979, 6.566], [2.922, 4.998, 11.814], [9.385, 4.765, 12.809], [7.885, 4.264, 12.275], [7.524, 7.674, 7.431], [7.779, 2.079, 5.975], [0.487, 0.898, 7.802], [6.934, 9.057, 9.811], [6.924, 5.525, 11.996], [7.997, 10.326, 7.682], [5.934, 3.531, 6.957], [3.774, 6.914, 6.386], [8.371, 2.545, 9.788], [2.141, 2.089, 11.43], [2.084, 8.582, 11.6], [7.532, 3.424, 6.898], [4.276, 5.715, 12.385], [3.947, 5.738, 9.137], [5.308, 9.598, 6.026], [4.627, 8.132, 5.675], [0.841, 7.464, 6.778], [4.285, 0.281, 5.608], [8.389, 3.822, 10.759], [6.252, 0.037, 12.041], [10.412, 9.98, 11.856], [9.986, 1.023, 11.656], [4.343, 5.45, 5.922], [10.386, 6.636, 9.447], [5.591, 6.273, 11.569], [9.626, 1.538, 10.153], [1.612, 5.329, 12.706], [3.027, 3.366, 11.85], [2.808, 5.56, 10.28], [8.617, 1.06, 12.516], [1.712, 0.873, 5.544], [0.086, 5.695, 12.26], [6.954, 2.896, 12.686], [5.706, 1.855, 22.041], [8.785, 7.213, 18.508], [4.609, 3.594, 20.359], [10.907, 7.102, 23.996], [3.752, 7.098, 18.162], [12.204, 1.85, 23.624], [4.292, 7.103, 22.523], [6.956, 1.851, 23.625], [8.427, 8.851, 22.234], [8.896, 0.14, 18.724], [4.961, 7.149, 16.488], [10.956, 5.35, 22.038], [11.554, 8.848, 20.094], [10.906, 0.104, 23.996], [12.204, 5.35, 23.624], [12.205, 8.85, 23.625], [9.541, 0.101, 22.52], [3.334, 3.649, 18.63], [4.557, 7.153, 20.19], [6.054, 1.827, 19.867], [7.522, 1.738, 18.371], [10.956, 8.85, 22.038], [5.658, 7.104, 23.999], [8.731, 3.457, 18.596], [8.66, 3.37, 16.485], [5.657, 3.608, 24.0], [4.291, 3.604, 22.524], [5.977, 5.347, 19.914], [7.942, 5.315, 17.928], [2.848, 3.601, 24.046], [5.657, 0.104, 23.998], [10.907, 3.602, 23.996], [3.179, 5.353, 22.235], [4.722, 1.884, 18.319], [10.957, 1.851, 22.037], [8.1, 7.1, 24.044], [12.486, 0.171, 20.068], [8.429, 1.85, 22.235], [2.228, 1.937, 18.335], [6.955, 8.85, 23.625], [3.332, 0.226, 18.507], [7.206, 0.054, 20.155], [8.1, 0.101, 24.046], [2.351, 7.075, 16.406], [3.178, 1.851, 22.236], [3.178, 8.853, 22.236], [9.542, 3.601, 22.52], [9.9, 0.393, 20.451], [4.291, 0.102, 22.524], [11.298, 5.376, 20.011], [12.172, 7.083, 20.565], [9.541, 7.102, 22.521], [6.045, 8.942, 19.943], [4.821, 5.197, 18.311], [6.242, -0.936, 15.316], [5.706, 8.852, 22.04], [6.955, 5.35, 23.624], [8.427, 5.35, 22.233], [5.707, 5.354, 22.04], [9.869, 3.561, 20.378], [9.571, 6.457, 20.171], [2.849, 7.101, 24.048], [10.539, 4.703, 18.103], [4.634, 0.07, 20.303], [11.327, 1.927, 19.941], [7.129, 3.674, 19.93], [1.973, 3.654, 20.15], [2.849, 0.1, 24.048], [7.034, 7.117, 19.734], [8.1, 3.6, 24.046], [7.547, 9.016, 18.099], [2.363, 8.658, 18.511], [11.231, 1.951, 15.843], [10.531, 7.255, 17.323], [2.43, 4.123, 16.589], [7.444, 4.724, 14.492], [2.328, 5.656, 18.561], [8.764, 8.955, 14.258], [3.688, 8.169, 14.192], [8.47, 5.134, 15.904], [6.167, 2.143, 15.856], [9.756, 8.798, 19.31], [6.34, 8.383, 16.66], [10.05, 1.847, 18.383], [11.496, 8.945, 14.799], [11.646, 8.93, 16.584], [4.988, 9.04, 18.155], [10.338, 5.357, 15.359], [11.71, 5.531, 16.765], [2.588, -0.248, 16.646], [10.155, -0.487, 17.057], [7.82, 7.161, 16.226]]}, "run_times": ["melt and quench of 2 cells with the learned potential PET-MAD, 64 runs (164 atoms): 2,657 to 6,683 s each on 4 vCPUs (AMD EPYC, Intel Xeon).", "r²SCAN relaxation, 128 runs (164 atoms): 102 to 1,099 s each on 16 vCPUs (AMD EPYC, Intel Xeon).", "HSE06 single point, 4 runs (164 atoms): 450 to 1,037 s each on 16 vCPUs (AMD EPYC, Intel Xeon)."]}